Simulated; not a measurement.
{"series": "A free film of HfO2 with faces that come from the fluorite cube's {100}, 12 layers of cations thick, at its crystal's own lattice, bare", "what_changes": "the phase and its face", "about": "These values are gathered from the members' own records, and the series may have further members that aren't given here. A pair of members is compared in the methods that have both. The methods disagree on it if two put it in opposite orders, each by more than any stated margin, and it's otherwise too close to tell if one is within that margin. Signs are counted likewise. A percentage is null where the mean size is within the margin. Agreement between methods doesn't show that they're right.", "quantities": [{"quantity": "the mean surface energy of its two faces, in J/m²", "methods_and_checks": ["Single points, in VASP unless another code is named, on r²SCAN+rVV10 structures that the learned potential PET-MAD searched, at 0 K with static nuclei. One-shot HSE06 is HSE06's energy and levels on r²SCAN+rVV10's orbitals, without self-consistency. r²SCAN+rVV10's bare surface energies, as means over Wulff shapes, against 17 measured on oxides, nearly all by calorimetry on powders: 28% off on average (our mark is 25%), and 7 are too large in size; the changes between them are 79% off (mark 50%), and 37 of 49 go the right way. This missed our marks. The measurements disagree too: monoclinic ZrO2 has 3.45 J/m² by its heat of solution (Radha et al., 2009), and 1.93 by that of adsorbing water (Drazin and Castro, 2015). r²SCAN+rVV10's shifts of the outer atoms, against 18 from diffraction on TiO2, Al2O3, MgO and ZnO: 64% off on average (our mark is 40%), and 12 are too large in size; 16 of 18 have the right sign. This missed our marks. A search with twice the effort, from another seed, found a lower form, by over 0.02 J/m², in 0 of 40 bare films that keep their phase. The largest gain was 0.00 J/m², or 0% of their mean surface energy. The records give the forms so found, but a film with no such start may have missed as much."], "members": [{"member": "antipolar orthorhombic (Pbca), (100)", "r²SCAN+rVV10": 2.371, "r²SCAN": 2.112, "PBEsol": 1.947, "LDA": 2.163, "one-shot HSE06": 1.956}, {"member": "monoclinic (P2₁/c), (001)", "r²SCAN+rVV10": 2.039, "r²SCAN": 1.773, "PBEsol": 1.702, "LDA": 1.984, "one-shot HSE06": 1.622}, {"member": "monoclinic (P2₁/c), (010)", "r²SCAN+rVV10": 1.818, "r²SCAN": 1.586, "PBEsol": 1.498, "LDA": 1.75, "one-shot HSE06": 1.456}, {"member": "monoclinic (P2₁/c), (100)", "r²SCAN+rVV10": 2.201, "r²SCAN": 1.963, "PBEsol": 1.814, "LDA": 2.034, "one-shot HSE06": 1.825}, {"member": "polar orthorhombic (Pca2₁), (001)", "note": "It has left its phase, as it was cut, and its middle fits the monoclinic (P2₁/c) crystal. DFT relaxed no start in that phase."}, {"member": "polar orthorhombic (Pca2₁), (010)", "note": "A film that we count as having left this phase is 0.16 J/m² lower in r²SCAN+rVV10. Any faces with which it leaves its phase are passed over, so its faces needn't be those that it has at other thicknesses.", "r²SCAN+rVV10": 2.33, "r²SCAN": 2.079, "PBEsol": 1.915, "LDA": 2.131, "one-shot HSE06": 1.932}, {"member": "polar orthorhombic (Pca2₁), (100)", "r²SCAN+rVV10": 1.993, "r²SCAN": 1.707, "PBEsol": 1.638, "LDA": 1.918, "one-shot HSE06": 1.537}, {"member": "tetragonal (P4₂/nmc), (001)", "r²SCAN+rVV10": 1.778, "r²SCAN": 1.484, "PBEsol": 1.445, "LDA": 1.755, "one-shot HSE06": 1.329}, {"member": "tetragonal (P4₂/nmc), (110)", "note": "A film that we count as having left this phase is 0.96 J/m² lower in r²SCAN+rVV10. Any faces with which it leaves its phase are passed over, so its faces needn't be those that it has at other thicknesses.", "r²SCAN+rVV10": 2.071, "r²SCAN": 1.749, "PBEsol": 1.693, "LDA": 2.073, "one-shot HSE06": 1.576}], "agreement": {"margin": 0.02, "all methods": {"on_each_member's_sign": {"agree": 8, "disagree": 0}, "on_each_pair's_order": {"agree": 25, "disagree": 2, "too_close_to_tell": 1}}, "r²SCAN against r²SCAN+rVV10": {"on_each_member's_sign": {"agree": 8, "disagree": 0}, "on_each_pair's_order": {"agree": 27, "disagree": 1}, "mean_difference": -0.269, "mean_absolute_difference_as_percent_of_the_mean_size": 12.9, "mean_absolute_difference_in_changes_between_members_as_percent_of_their_mean_size": 13.9}, "PBEsol against r²SCAN+rVV10": {"on_each_member's_sign": {"agree": 8, "disagree": 0}, "on_each_pair's_order": {"agree": 27, "disagree": 0, "too_close_to_tell": 1}, "mean_difference": -0.369, "mean_absolute_difference_as_percent_of_the_mean_size": 17.8, "mean_absolute_difference_in_changes_between_members_as_percent_of_their_mean_size": 17.8}, "LDA against r²SCAN+rVV10": {"on_each_member's_sign": {"agree": 8, "disagree": 0}, "on_each_pair's_order": {"agree": 26, "disagree": 1, "too_close_to_tell": 1}, "mean_difference": -0.0991, "mean_absolute_difference_as_percent_of_the_mean_size": 4.8, "mean_absolute_difference_in_changes_between_members_as_percent_of_their_mean_size": 36.6}, "one-shot HSE06 against r²SCAN+rVV10": {"on_each_member's_sign": {"agree": 8, "disagree": 0}, "on_each_pair's_order": {"agree": 27, "disagree": 1}, "mean_difference": -0.421, "mean_absolute_difference_as_percent_of_the_mean_size": 20.3, "mean_absolute_difference_in_changes_between_members_as_percent_of_their_mean_size": 20.2}}}, {"quantity": "the film's energy over the compound's usual crystal, in meV per cation", "methods_and_checks": ["Single points, in VASP unless another code is named, on r²SCAN+rVV10 structures that the learned potential PET-MAD searched, at 0 K with static nuclei. One-shot HSE06 is HSE06's energy and levels on r²SCAN+rVV10's orbitals, without self-consistency. r²SCAN+rVV10's bare surface energies, as means over Wulff shapes, against 17 measured on oxides, nearly all by calorimetry on powders: 28% off on average (our mark is 25%), and 7 are too large in size; the changes between them are 79% off (mark 50%), and 37 of 49 go the right way. This missed our marks. The measurements disagree too: monoclinic ZrO2 has 3.45 J/m² by its heat of solution (Radha et al., 2009), and 1.93 by that of adsorbing water (Drazin and Castro, 2015). r²SCAN+rVV10's shifts of the outer atoms, against 18 from diffraction on TiO2, Al2O3, MgO and ZnO: 64% off on average (our mark is 40%), and 12 are too large in size; 16 of 18 have the right sign. This missed our marks. A search with twice the effort, from another seed, found a lower form, by over 0.02 J/m², in 0 of 40 bare films that keep their phase. The largest gain was 0.00 J/m², or 0% of their mean surface energy. The records give the forms so found, but a film with no such start may have missed as much."], "members": [{"member": "antipolar orthorhombic (Pbca), (100)", "r²SCAN+rVV10": 348.3, "r²SCAN": 333.0, "PBEsol": 308.6, "LDA": 324.8, "one-shot HSE06": 324.5}, {"member": "monoclinic (P2₁/c), (001)", "r²SCAN+rVV10": 279.6, "r²SCAN": 243.2, "PBEsol": 233.4, "LDA": 272.0, "one-shot HSE06": 222.4}, {"member": "monoclinic (P2₁/c), (010)", "r²SCAN+rVV10": 249.2, "r²SCAN": 217.4, "PBEsol": 205.3, "LDA": 239.8, "one-shot HSE06": 199.6}, {"member": "monoclinic (P2₁/c), (100)", "r²SCAN+rVV10": 311.5, "r²SCAN": 277.8, "PBEsol": 256.7, "LDA": 287.8, "one-shot HSE06": 258.2}, {"member": "polar orthorhombic (Pca2₁), (001)", "note": "It has left its phase, as it was cut, and its middle fits the monoclinic (P2₁/c) crystal. DFT relaxed no start in that phase.", "r²SCAN+rVV10": 336.4, "r²SCAN": 298.4, "PBEsol": 287.1, "LDA": 329.0, "one-shot HSE06": 274.4}, {"member": "polar orthorhombic (Pca2₁), (010)", "note": "A film that we count as having left this phase is 0.16 J/m² lower in r²SCAN+rVV10. Any faces with which it leaves its phase are passed over, so its faces needn't be those that it has at other thicknesses.", "r²SCAN+rVV10": 363.8, "r²SCAN": 346.3, "PBEsol": 322.1, "LDA": 340.3, "one-shot HSE06": 336.4}, {"member": "polar orthorhombic (Pca2₁), (100)", "r²SCAN+rVV10": 306.7, "r²SCAN": 285.9, "PBEsol": 275.2, "LDA": 300.6, "one-shot HSE06": 273.8}, {"member": "tetragonal (P4₂/nmc), (001)", "r²SCAN+rVV10": 362.9, "r²SCAN": 343.8, "PBEsol": 325.9, "LDA": 346.7, "one-shot HSE06": 331.2}, {"member": "tetragonal (P4₂/nmc), (110)", "note": "A film that we count as having left this phase is 0.96 J/m² lower in r²SCAN+rVV10. Any faces with which it leaves its phase are passed over, so its faces needn't be those that it has at other thicknesses.", "r²SCAN+rVV10": 407.8, "r²SCAN": 384.0, "PBEsol": 363.7, "LDA": 394.9, "one-shot HSE06": 368.6}], "agreement": {"margin": 3.0, "all methods": {"on_each_member's_sign": {"agree": 9, "disagree": 0}, "on_each_pair's_order": {"agree": 32, "disagree": 3, "too_close_to_tell": 1}}, "r²SCAN against r²SCAN+rVV10": {"on_each_member's_sign": {"agree": 9, "disagree": 0}, "on_each_pair's_order": {"agree": 34, "disagree": 1, "too_close_to_tell": 1}, "mean_difference": -26.3, "mean_absolute_difference_as_percent_of_the_mean_size": 8.0, "mean_absolute_difference_in_changes_between_members_as_percent_of_their_mean_size": 18.1}, "PBEsol against r²SCAN+rVV10": {"on_each_member's_sign": {"agree": 9, "disagree": 0}, "on_each_pair's_order": {"agree": 34, "disagree": 1, "too_close_to_tell": 1}, "mean_difference": -43.1, "mean_absolute_difference_as_percent_of_the_mean_size": 13.1, "mean_absolute_difference_in_changes_between_members_as_percent_of_their_mean_size": 14.0}, "LDA against r²SCAN+rVV10": {"on_each_member's_sign": {"agree": 9, "disagree": 0}, "on_each_pair's_order": {"agree": 33, "disagree": 2, "too_close_to_tell": 1}, "mean_difference": -14.5, "mean_absolute_difference_as_percent_of_the_mean_size": 4.4, "mean_absolute_difference_in_changes_between_members_as_percent_of_their_mean_size": 15.2}, "one-shot HSE06 against r²SCAN+rVV10": {"on_each_member's_sign": {"agree": 9, "disagree": 0}, "on_each_pair's_order": {"agree": 33, "disagree": 1, "too_close_to_tell": 2}, "mean_difference": -41.9, "mean_absolute_difference_as_percent_of_the_mean_size": 12.7, "mean_absolute_difference_in_changes_between_members_as_percent_of_their_mean_size": 29.2}}}, {"quantity": "the film's gap, in eV", "methods_and_checks": ["Single points, in VASP unless another code is named, on r²SCAN+rVV10 structures that the learned potential PET-MAD searched, at 0 K with static nuclei. One-shot HSE06 is HSE06's energy and levels on r²SCAN+rVV10's orbitals, without self-consistency. The crystals' ionisation energies in HSE06, one-shot or self-consistent, against 9 from photoemission on oxides and GaN: 7% off on average (our mark is 10%), and 3 are too large in size; the changes between them are 71% off (mark 50%), and 24 of 27 go the right way. This missed our marks. A search with twice the effort, from another seed, found a lower form, by over 0.02 J/m², in 0 of 40 bare films that keep their phase. The largest gain was 0.00 J/m², or 0% of their mean surface energy. The records give the forms so found, but a film with no such start may have missed as much. One-shot gaps are wider than self-consistent ones by 10% in TiO2, 32% in CeO2, and within 5% of them in our other compounds that had both."], "members": [{"member": "antipolar orthorhombic (Pbca), (100)", "r²SCAN+rVV10": 4.32, "one-shot HSE06": 5.51}, {"member": "monoclinic (P2₁/c), (001)", "r²SCAN+rVV10": 4.19, "one-shot HSE06": 5.39}, {"member": "monoclinic (P2₁/c), (010)", "r²SCAN+rVV10": 4.28, "one-shot HSE06": 5.5}, {"member": "monoclinic (P2₁/c), (100)", "r²SCAN+rVV10": 4.2, "one-shot HSE06": 5.39}, {"member": "polar orthorhombic (Pca2₁), (001)", "note": "It has left its phase, as it was cut, and its middle fits the monoclinic (P2₁/c) crystal. DFT relaxed no start in that phase.", "r²SCAN+rVV10": 4.21, "one-shot HSE06": 5.45}, {"member": "polar orthorhombic (Pca2₁), (010)", "note": "A film that we count as having left this phase is 0.16 J/m² lower in r²SCAN+rVV10. Any faces with which it leaves its phase are passed over, so its faces needn't be those that it has at other thicknesses.", "r²SCAN+rVV10": 4.33, "one-shot HSE06": 5.51}, {"member": "polar orthorhombic (Pca2₁), (100)", "r²SCAN+rVV10": 4.29, "one-shot HSE06": 5.54}, {"member": "tetragonal (P4₂/nmc), (001)", "r²SCAN+rVV10": 4.25, "one-shot HSE06": 5.52}, {"member": "tetragonal (P4₂/nmc), (110)", "note": "A film that we count as having left this phase is 0.96 J/m² lower in r²SCAN+rVV10. Any faces with which it leaves its phase are passed over, so its faces needn't be those that it has at other thicknesses.", "r²SCAN+rVV10": 4.31, "one-shot HSE06": 5.56}], "agreement": {"margin": 0.05, "one-shot HSE06 against r²SCAN+rVV10": {"on_each_member's_sign": {"agree": 9, "disagree": 0}, "on_each_pair's_order": {"agree": 15, "disagree": 0, "too_close_to_tell": 21}, "mean_difference": 1.22, "mean_absolute_difference_as_percent_of_the_mean_size": 28.6, "mean_absolute_difference_in_changes_between_members_as_percent_of_their_mean_size": 60.3}}}, {"quantity": "the crystal's ionisation energy through the film's faces, as their mean, in eV", "methods_and_checks": ["Single points, in VASP unless another code is named, on r²SCAN+rVV10 structures that the learned potential PET-MAD searched, at 0 K with static nuclei. One-shot HSE06 is HSE06's energy and levels on r²SCAN+rVV10's orbitals, without self-consistency. The crystals' ionisation energies in HSE06, one-shot or self-consistent, against 9 from photoemission on oxides and GaN: 7% off on average (our mark is 10%), and 3 are too large in size; the changes between them are 71% off (mark 50%), and 24 of 27 go the right way. This missed our marks. A search with twice the effort, from another seed, found a lower form, by over 0.02 J/m², in 0 of 40 bare films that keep their phase. The largest gain was 0.00 J/m², or 0% of their mean surface energy. The records give the forms so found, but a film with no such start may have missed as much. One-shot gaps are wider than self-consistent ones by 10% in TiO2, 32% in CeO2, and within 5% of them in our other compounds that had both."], "members": [{"member": "antipolar orthorhombic (Pbca), (100)", "r²SCAN+rVV10": 7.93, "one-shot HSE06": 8.69}, {"member": "monoclinic (P2₁/c), (001)", "r²SCAN+rVV10": 7.74, "one-shot HSE06": 8.48}, {"member": "monoclinic (P2₁/c), (010)", "r²SCAN+rVV10": 8.24, "one-shot HSE06": 8.98}, {"member": "monoclinic (P2₁/c), (100)", "r²SCAN+rVV10": 7.91, "one-shot HSE06": 8.65}, {"member": "polar orthorhombic (Pca2₁), (001)", "note": "It has left its phase, as it was cut, and its middle fits the monoclinic (P2₁/c) crystal. DFT relaxed no start in that phase."}, {"member": "polar orthorhombic (Pca2₁), (010)", "note": "A film that we count as having left this phase is 0.16 J/m² lower in r²SCAN+rVV10. Any faces with which it leaves its phase are passed over, so its faces needn't be those that it has at other thicknesses.", "r²SCAN+rVV10": 7.75, "one-shot HSE06": 8.5}, {"member": "polar orthorhombic (Pca2₁), (100)", "r²SCAN+rVV10": 8.04, "one-shot HSE06": 8.8}, {"member": "tetragonal (P4₂/nmc), (001)", "r²SCAN+rVV10": 8.39, "one-shot HSE06": 9.1}, {"member": "tetragonal (P4₂/nmc), (110)", "note": "A film that we count as having left this phase is 0.96 J/m² lower in r²SCAN+rVV10. Any faces with which it leaves its phase are passed over, so its faces needn't be those that it has at other thicknesses.", "r²SCAN+rVV10": 8.24, "one-shot HSE06": 8.95}], "agreement": {"margin": 0.05, "one-shot HSE06 against r²SCAN+rVV10": {"on_each_member's_sign": {"agree": 8, "disagree": 0}, "on_each_pair's_order": {"agree": 25, "disagree": 0, "too_close_to_tell": 3}, "mean_difference": 0.739, "mean_absolute_difference_as_percent_of_the_mean_size": 9.2, "mean_absolute_difference_in_changes_between_members_as_percent_of_their_mean_size": 7.8}}}, {"quantity": "the mean surface stress, in N/m", "methods_and_checks": ["Single points, in VASP unless another code is named, on r²SCAN+rVV10 structures that the learned potential PET-MAD searched, at 0 K with static nuclei. One-shot HSE06 is HSE06's energy and levels on r²SCAN+rVV10's orbitals, without self-consistency. It hasn't been checked against measurements. A search with twice the effort, from another seed, found a lower form, by over 0.02 J/m², in 0 of 40 bare films that keep their phase. The largest gain was 0.00 J/m², or 0% of their mean surface energy. The records give the forms so found, but a film with no such start may have missed as much."], "members": [{"member": "antipolar orthorhombic (Pbca), (100)", "r²SCAN+rVV10": -0.83}, {"member": "monoclinic (P2₁/c), (001)", "r²SCAN+rVV10": 3.56}, {"member": "monoclinic (P2₁/c), (010)", "r²SCAN+rVV10": 2.98}, {"member": "monoclinic (P2₁/c), (100)", "r²SCAN+rVV10": 0.25}, {"member": "polar orthorhombic (Pca2₁), (001)", "note": "It has left its phase, as it was cut, and its middle fits the monoclinic (P2₁/c) crystal. DFT relaxed no start in that phase."}, {"member": "polar orthorhombic (Pca2₁), (010)", "note": "A film that we count as having left this phase is 0.16 J/m² lower in r²SCAN+rVV10. Any faces with which it leaves its phase are passed over, so its faces needn't be those that it has at other thicknesses.", "r²SCAN+rVV10": -0.49}, {"member": "polar orthorhombic (Pca2₁), (100)", "r²SCAN+rVV10": 1.34}, {"member": "tetragonal (P4₂/nmc), (001)", "r²SCAN+rVV10": 1.82}, {"member": "tetragonal (P4₂/nmc), (110)", "note": "A film that we count as having left this phase is 0.96 J/m² lower in r²SCAN+rVV10. Any faces with which it leaves its phase are passed over, so its faces needn't be those that it has at other thicknesses.", "r²SCAN+rVV10": 5.59}]}, {"quantity": "the polar shift in the film's middle, as a percentage of the crystal's", "methods_and_checks": ["Single points, in VASP unless another code is named, on r²SCAN+rVV10 structures that the learned potential PET-MAD searched, at 0 K with static nuclei. One-shot HSE06 is HSE06's energy and levels on r²SCAN+rVV10's orbitals, without self-consistency. It hasn't been checked against measurements. A search with twice the effort, from another seed, found a lower form, by over 0.02 J/m², in 0 of 40 bare films that keep their phase. The largest gain was 0.00 J/m², or 0% of their mean surface energy. The records give the forms so found, but a film with no such start may have missed as much."], "members": [{"member": "polar orthorhombic (Pca2₁), (001)", "note": "It has left its phase, as it was cut, and its middle fits the monoclinic (P2₁/c) crystal. DFT relaxed no start in that phase."}, {"member": "polar orthorhombic (Pca2₁), (010)", "note": "A film that we count as having left this phase is 0.16 J/m² lower in r²SCAN+rVV10. Any faces with which it leaves its phase are passed over, so its faces needn't be those that it has at other thicknesses.", "r²SCAN+rVV10": 100.0}, {"member": "polar orthorhombic (Pca2₁), (100)", "r²SCAN+rVV10": 99.0}]}]}